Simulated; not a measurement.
{"formula": "Ba3SbN", "space_group": "P6_3/mmc", "property": "point defect", "of": {"defect": "O on Sb's site"}, "method": {"name": "r²SCAN+rVV10 supercell at one k-point, searched from several starting structures in PBEsol, relaxed in VASP, given its energies by single points in our DFT code, corrected for its size, and set against HSE06's band edges", "program": "VASP 6.6.1 for the supercells' structures, with our DFT code for their energies, our DFT code for the band edges and the permittivity, and pydefect 0.10.1 for the correction", "known_error": "Twenty donors' levels were 0.15 eV from measured ones on average, but the seven deeper than 0.1 eV were 0.4 off and the worst 1.4; formation energies were 0.5 eV off for Schottky and Frenkel pairs, nearly all in halides, and a like calculation of neutral oxygen vacancies was 0.8 eV off. All those tests but the oxygen vacancies' had VASP's energies for the supercells, and not our DFT code's. The cells weren't relaxed again in our DFT code, which would usually change the energies only slightly. A capture's relaxation and emission peak are more sensitive to that."}, "notes": ["Charges from +1 to −1 were calculated, in a supercell of 50 atoms whose images lie 10.0 Å apart. There, at one mean-value k-point, away from Γ, VASP relaxed twelve defect structures with PBEsol, and then, with r²SCAN+rVV10, the best at each charge that the defect held. A relaxation stops, often at its first step in the second functional, once it is predicted to gain under 4 meV more in the first or 8 meV in the second, and that gain is counted. One that runs out of steps may have up to 50 meV left. The size correction (after Kumagai and Oba) uses a static permittivity of 25 to 49 by axis.", "N₂ and O₂ are taken as no richer than at 1000 K and 1 bar, and all else is at 0 K.", "Only the nearest neighbours are listed, so longer bonds may be left out.", "The remaining notes are on the crystal's structure and ground state.", "Without spin–orbit coupling, a narrow gap in r²SCAN+rVV10 of a compound of Sb, Te, Hg or Tl can be too wide as well as too narrow."], "caution": "Some of these results are doubtful; see the notes after them.", "structure": {"cell": {"a": 7.529, "c": 6.627}, "sites": [["Ba", "6h", 0.8396, 0.6792, 0.25], ["Sb", "2c", "1/3", "2/3", 0.25], ["N", "2a", 0, 0, 0]], "relaxed_in": "r²SCAN+rVV10", "starting_structure": "a calculated one from the Materials Project"}, "values": {"host_band_gap_eV": 1.43, "stable_charges": [1, 0], "further_charges_may_be_stable": true, "transition_levels": [{"charges": "+1/0", "above_valence_band_eV": 0.73, "below_conduction_band_eV": 0.7}], "formation_energy_with_fermi_level_at_valence_band_top_eV": {"+1": 1.31, "0": 2.04}, "formation_energy_with_fermi_level_in_mid_gap_eV": 2.03, "growth_for_these_energies": {"favours_the_defect": "most", "chemical_potentials_from_elements_at_0_K_eV": {"O": -5.65, "Sb": -3.74}, "in_equilibrium_with": ["solid Ba₂N from the Materials Project", "solid BaO from the Materials Project"]}, "unpaired_electrons": {"+1": 0, "0": 1}, "capture_of_a_carrier": {"charge_before": 0, "captures": "hole", "zero_phonon_line_eV": 0.74, "relaxation_energy_eV": 0.31, "mean_phonon_energy_meV": null, "huang_rhys_factor": null, "classical_barrier_to_nonradiative_capture_eV": null, "emission_peak_if_radiative_eV": 0.43, "emission_width_at_300_K_eV": 0.31}}, "ground_state": {"method": "r²SCAN+rVV10", "program": "our DFT code", "energy_above_hull_meV_per_atom": 0, "magnetic_order": "none"}, "notes_on_the_results": {"notes": ["Aligned by the mean electrostatic potential, HSE06's valence-band top lies 0.28 eV below r²SCAN+rVV10's, and its conduction-band bottom 0.24 eV above r²SCAN+rVV10's, whose gap is 0.92 eV with the supercell's settings. These values leave out spin–orbit coupling, which narrows the ground state's gap by 0.09 eV. Unless it is said below, a deep level stays put while those edges move, so its depth changes by that edge's shift.", "The formation energies and levels are from single points in our DFT code with r²SCAN+rVV10, at the same k-point, on the structures that VASP relaxed: the perfect cell's and the defect's at charges of +1, 0 and −1. The elements' energies are our DFT code's too, as the chemical potentials are. The structures, the spins, the orbitals that decide which states count and the relaxation that follows a capture are VASP's. So are r²SCAN's own gap and band edges above.", "No negative state was found to be stable in the gap (though the crossing (0/−1) lies only 0.20 eV inside the conduction band).", "At a charge of +1, it has 4 Ba at 2.66 to 2.80 Å, where Sb had 12 Ba at 3.77 to 4.01 Å (of which 8 Ba are now 4.22 to 5.79 Å away), and lies 1.7 Å off the site. At a charge of 0, with one unpaired electron and 51% of the atoms' spin on one O and three Ba, it has 5 Ba at 2.52 to 3.89 Å, where Sb had 12 Ba at 3.77 to 4.01 Å (of which 7 Ba are now 4.21 to 5.68 Å away), and lies 1.8 Å off the site, and 2 Ba atoms have moved 0.7 to 0.8 Å towards the defect's site.", "At a charge of −1 it or the atoms near it can rearrange, but the best such structure that was found misses being stable by 0.20 eV where it comes nearest: it has 5 Ba at 2.47 to 3.96 Å, where Sb had 12 Ba at 3.77 to 4.01 Å (of which 7 Ba are now 4.22 to 5.73 Å away), and lies 2.0 Å off the site, and 2 Ba atoms have moved 0.7 to 0.8 Å towards the defect's site.", "At a charge of 0 the defect can capture a hole from the valence-band top, which frees 0.74 eV. The atoms then rearrange, by 19.2 amu^½ Å in mass-weighted distance, and give 0.31 eV to phonons, so the emission peaks at 0.43 eV. Of that relaxation, 0.13 eV is the correction for the cell's size, mostly for the ions' polarisation beyond it. The motion and its forces are only those within the cell. An atom moves by 1.5 Å or more, so that distance is too long if a like site lies nearer. By the forces that set off that motion, the phonons' mean energy is 27 meV, and so the Huang–Rhys factor is 12. That makes the band 0.21 eV wide at half its height in the cold, and 0.31 eV at 300 K. The two states' parabolas cross 0.15 eV up, which is the classical barrier to capture without light. Any error in HSE06's gap passes into these energies. One pair of parabolas doesn't describe so long a move, so the phonons' energy, the Huang–Rhys factor and the barrier can't be trusted. In our tests in GaN, this method's emission peaks were 0.15 to 0.9 eV too low.", "At a charge of −1 the extra electrons spread widely from each of the search's usual starting structures that settled in PBEsol, whose conduction band lies too low. So four distorted starting structures were relaxed again at a k-point where that band lies 0.32 eV higher. The lowest structure that kept those electrons localised gave no such state back at the usual k-point, with its atoms held. A DX centre isn't ruled out.", "These numbers aren't settled, and are only for information. With the Fermi level at the valence-band top, the formation energy came out at 3.68 eV at a charge of −1.", "The remaining notes are on the crystal's structure and ground state.", "Learned potentials relaxed some other structures of this formula and put them higher, and DFT didn't calculate them, so one may still be lower."]}, "run_times": {"this_property": ["Our DFT code, r²SCAN single point, 2 runs (10 atoms): 8 s (36 k-points) and 11 s (150 k-points) on 4 vCPUs.", "Our DFT code, r²SCAN single point with band energies, 2 runs (10 atoms, 36 k-points): 10 s (bands at 3 k-points) and 16 s (bands at 40 k-points) on 4 vCPUs (AMD EPYC).", "Our DFT code, HSE06 single point with band energies (10 atoms, 4×4×4 k-mesh, bands at 2 k-points): 89 s on 16 vCPUs (AMD EPYC).", "Our DFT code, r²SCAN single point with band energies (10 atoms, 80 k-points, bands at 4 k-points): 9 s on 4 vCPUs (AMD EPYC).", "Our DFT code, r²SCAN DFPT Γ-point phonons, permittivity and Born charges with their ground state (10 atoms, 80 k-points, 252-point k-mesh for the density and further k-points of its own for the field's response): 62 s on 16 vCPUs (AMD EPYC).", "pydefect, finite-size charge corrections, 14 runs: 2 to 3 s each on 4 vCPUs, summing to 33 s.", "Our DFT code, r²SCAN+rVV10 single point, 4 runs (50 atoms, 1 k-point): from 17 s to 86 s (spin-polarised) on 4 vCPUs (Intel Xeon), summing to 3.2 min.", "Our DFT code, r²SCAN+rVV10 single point with band energies (10 atoms, 80 k-points, bands at 4 k-points): 8 s on 4 vCPUs (Intel Xeon).", "Its runs, timed or not, include those on the perfect crystal, and any on an element, but not those behind its hull of competing phases."]}}